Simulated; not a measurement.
{"formula": "NaFeIn2F6", "space_group": "Fm-3m", "property": "altermagnetism and spin splitting", "method": {"name": "r²SCAN+U (U = 2.5 eV on Fe)", "program": "dft", "known_error": "Its classing of a given order agreed with a second analysis for all 137 antiferromagnets in our tests, so it is as sure as the calculated order and structure."}, "notes": ["These values belong to the calculated collinear order, which may well not be the real one, and another order would have others.", "The remaining notes are on the crystal's structure and ground state.", "In our tests on five chlorides and bromides, the gap in r²SCAN with a U was up to 1.5 eV too narrow. We have tested no fluoride, whose gap may be several eV too narrow.", "r²SCAN+U can choose the wrong magnetic order, or give one to a crystal that really has none."], "values": {"is_altermagnet": false, "largest_spin_moment_within_a_sphere_μB": 4.09}, "structure": {"cell": {"a": 8.451}, "sites": [["Na", "4a", 0, 0, 0], ["Fe", "4b", 0.5, 0.5, 0.5], ["In", "8c", 0.25, 0.25, 0.25], ["F", "24e", 0.2695, 0, 0]], "relaxed_in": "r²SCAN+U (U = 2.5 eV on Fe)", "starting_structure": "a calculated one from the Alexandria database"}, "ground_state": {"method": "r²SCAN+U", "program": "dft", "energy_above_hull_meV_per_atom": 122, "magnetic_order": "antiferromagnetic"}, "notes_on_the_results": {"notes": ["In the calculated order, spins are opposed in 2/3 of the Fe–Fe pairs at 5.98 Å and in none at 8.45 Å. The real crystal's pattern can be another.", "It isn't an altermagnet, since a translation takes one spin's atoms to the other's, which makes the two spins' bands the same at every k-point. None of the orders that were searched is one."]}}